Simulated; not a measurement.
{"material": "amorphous Ta₅₈Nb₂₈Hf₁₄ oxide", "nominal_atomic_percent": {"Hf": 4.08, "Nb": 8.16, "O": 70.85, "Ta": 16.91}, "how_its_cells_were_made": "The learned potential PET-MAD-S 1.6 cooled 6 melts of about 98 atoms (starting temperature 4300 to 4500 K) at 94 to 99 K/ps, with its pressure corrected to DFT's, to 45% of their starting temperature, and then to 300 K in a few ps. VASP, in r²SCAN+rVV10 without spin, then relaxed each glass's atoms and volume at 0 K. Springs kept the hot anions from pairing. So fast a quench leaves more disorder than a real glass has, and the composition may really crystallise or unmix.", "cell": "Number 1 of 6. One cell's values scatter about the glass's.", "atoms_in_the_cell": {"Hf": 4, "Nb": 8, "O": 68, "Ta": 16}, "structure": {"method": "A learned potential's quench, last relaxed in r²SCAN+rVV10 by our DFT code.", "cubic_cell_side_angstrom": 11.062, "positions_angstrom": {"Hf": [[8.79, 10.58, 2.38], [3.7, 3.53, 1.36], [10.0, 5.76, 9.3], [6.5, 4.87, 9.43]], "Nb": [[9.52, 9.08, 5.33], [2.47, 8.8, 5.77], [5.9, 9.31, 3.82], [2.53, 9.68, 10.2], [5.31, 6.88, 1.24], [10.49, 2.12, 9.15], [0.07, 7.64, 2.88], [7.07, 7.03, 6.46]], "O": [[9.54, 10.88, 5.91], [0.64, 9.64, 10.38], [9.5, 7.32, 1.9], [6.61, 3.1, 8.35], [0.91, 2.53, 10.22], [2.17, 3.7, 7.98], [6.92, 9.77, 2.13], [4.54, 9.19, 9.78], [4.14, 1.93, 7.93], [2.78, 10.27, 0.83], [4.95, 1.77, 1.7], [3.64, 5.91, 7.73], [4.64, 9.99, 2.26], [3.62, 2.85, 10.52], [9.64, 3.75, 9.26], [7.86, 6.01, 5.12], [9.71, 7.78, 9.94], [2.59, 7.82, 9.52], [3.86, 9.18, 4.35], [3.62, 3.0, 3.33], [5.1, 6.18, 10.11], [0.72, 2.65, 2.4], [10.27, 9.35, 3.44], [7.59, 1.02, 1.62], [0.5, 4.85, 5.94], [10.68, 5.4, 0.11], [1.88, 7.08, 6.21], [9.31, 5.71, 7.31], [8.54, 8.25, 6.7], [9.37, 3.67, 4.92], [2.79, 0.22, 9.36], [6.4, 5.68, 7.58], [0.23, 5.64, 2.95], [5.99, 0.07, 10.52], [7.41, 1.74, 5.85], [0.36, 1.3, 5.11], [3.69, 7.68, 1.44], [1.88, 10.87, 3.19], [10.24, 7.17, 4.79], [4.98, 5.01, 1.56], [6.6, 8.02, 0.25], [10.57, 10.21, 8.12], [7.43, 5.94, 1.48], [5.82, 7.62, 2.91], [9.66, 0.75, 10.1], [6.66, 3.33, 3.19], [0.76, 6.05, 8.58], [2.04, 4.53, 1.13], [6.0, 8.16, 5.43], [10.61, 0.2, 1.65], [7.91, 9.61, 4.28], [3.74, 8.53, 7.12], [6.07, 0.06, 7.58], [8.95, 9.44, 0.58], [5.68, 0.39, 3.99], [6.85, 3.61, 11.06], [8.04, 5.99, 10.01], [6.09, 8.14, 8.17], [2.24, 10.63, 6.48], [9.43, 1.08, 3.65], [9.87, 1.9, 7.24], [8.02, 9.73, 9.19], [1.16, 8.36, 1.6], [1.01, 1.38, 8.04], [5.06, 2.77, 5.62], [0.37, 9.29, 5.87], [1.76, 8.17, 3.9], [9.33, 3.74, 1.71]], "Ta": [[2.63, 2.19, 9.08], [9.79, 5.43, 5.56], [7.52, 4.07, 1.64], [9.91, 9.87, 9.84], [4.24, 7.42, 8.69], [0.37, 0.99, 3.09], [5.85, 1.95, 7.17], [6.22, 9.91, 8.98], [5.92, 0.21, 1.29], [1.81, 5.43, 7.25], [2.79, 9.28, 2.54], [9.19, 1.85, 5.46], [0.44, 0.12, 6.68], [5.25, 2.23, 3.83], [0.22, 4.41, 1.56], [8.42, 7.51, 0.37]]}}, "density": {"method": "The volume that VASP's r²SCAN+rVV10 gave after the learned potential's quench.", "known_error": "It was 4% from the measured density (root mean square) in 45 oxide glasses and dense films.", "g_per_cm3": 6.67}, "thermal_conductivity": {"method": "Calculated by the harmonic theory of Allen and Feldman, in r²SCAN+rVV10 without spin, by our plane-wave PAW DFT code. That relaxed the cell's atoms again at its volume, to 0.003 eV/Å, and found its force constants by perturbation theory, at 500 eV and Γ. They were interpolated to 4×4×4 wavevectors, with the long-ranged forces of the Born charges. A mode's diffusivity sums its couplings to the others by the heat flux, and we gave that sum's delta function a Gaussian's standard deviation of 1.1 meV, which is four spacings of the lower half of the modes. The modes have Bose–Einstein statistics, and the structure is frozen at every temperature. Anharmonicity, the long free paths of sound waves, any electrons' heat and a film's interfaces are left out.", "known_error": "It usually reads low, and it failed its check on films. For about 55 bulk oxide glasses at room temperature, it gave a median 0.8 of the measured value, and 0.65 to 1.1 for eight in ten. About a quarter of those were measured as diffusivities, which we multiplied by our own heat capacities. For 19 oxide and nitride films the median was 0.8 too, but that range was 0.5 to 1.6, and it predicted the changes between one laboratory's films no better than assuming none. In–Zn and In–Ga–Zn oxides read 0.45 to 0.75, and no oxide of Hf or Zr could be checked. Other temperatures are nearly unchecked, and the cold values can be much lower still, as Si₃N₄'s was at 100 K.", "cautions": ["Some of these results are doubtful; see the notes after them."], "at_300_k_w_per_m_k": 0.71, "along_x_y_and_z_at_300_k_w_per_m_k": [0.774, 0.7, 0.656], "by_temperature_w_per_m_k": {"100 K": 0.384, "150 K": 0.509, "200 K": 0.597, "250 K": 0.662, "300 K": 0.71, "400 K": 0.775, "500 K": 0.813, "600 K": 0.837}, "notes_on_the_results": {"cautions": ["In this cell, some interpolated modes away from Γ are imaginary, and are left out."]}}, "dielectric_response": {"method": "Perturbation theory in r²SCAN+rVV10 by our DFT code, on a shifted 2×2×2 mesh, with the ions' part from the harmonic modes at Γ. One soft mode can dominate that part in a cell.", "known_error": "These weren't themselves checked against measurements. In 356 oxide cells both constants were a median 2% above those of a method in VASP, whose static constant erred by about 25% against measured oxides. That one was 1.6 to 1.8 times too high for five of nine films with much La or Zr, and only 0.4 to 0.6 of the four highest measured constants, those of Nb₂O₅, SrTa₂O₆, LaLuO₃ and a bismuth borate.", "electronic_dielectric_constant": 4.35, "static_dielectric_constant": 20.2, "mean_born_charges_e": {"Hf": 5.57, "Nb": 6.14, "O": -2.51, "Ta": 6.2}}, "run_times": ["r²SCAN+rVV10 relaxation, perturbation theory with a field and Allen–Feldman sums in our DFT code (96 atoms): 560 s on 16 vCPUs (AMD EPYC)."]}